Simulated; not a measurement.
{"formula": "Y2MgSnO6", "space_group": "R3", "property": "second-order optical susceptibility", "method": {"name": "r²SCAN perturbation theory to third order, for the electrons at low frequency with the ions held", "program": "The DFT code, with our own scripts for the figures over directions", "known_error": "In our tests on 17 crystals with gaps over 1.5 eV in r²SCAN, a main entry was typically 15% from the one measured with infrared light and at worst 3 times it, in NaNO₂, and small entries were far rougher."}, "notes": ["The response has local fields but no excitons, and keeps r²SCAN's own gap, which is about 4.5 eV on its k-mesh, though a mesh can miss the band edges.", "d is half of χ⁽²⁾, in Voigt's notation with x along a and z along c. Symmetry, and Kleinman's at low frequency, gives the entries that aren't listed, and all change sign in the inverted crystal.", "A powder's d is Kurtz and Perry's root mean square over orientations, which ignores phase matching. The largest d is a size, without its sign.", "Miller's ratio is the powder's d over the cube of the mean linear susceptibility.", "Where a cation has a lone pair, as Pb, Bi and Sn can, r²SCAN can greatly overstate the polar distortion, as it did in PbTiO₃ and Sn₂P₂S₆.", "The values leave out spin–orbit coupling.", "The remaining notes are on the crystal's structure and ground state.", "The gap in r²SCAN is typically 20 to 30% too narrow, by our tests."], "values": {"powder_d_pm_per_V": 1.12, "largest_d_with_pump_and_harmonic_polarised_alike_pm_per_V": 1.66, "light_polarised_for_that_d": "at θ = 66° from z and φ = −59° from x", "d_pm_per_V": {"d31": -0.96, "d11": 0.96, "d33": 0.74, "d22": -0.07}, "refractive_indices_for_light_polarised": {"across c": 1.966, "along c": 1.917}, "miller_ratio_pm_per_V": 0.051}, "structure": {"cell": {"a": 5.532, "c": 14.169}, "sites": [["Y", "3a", 0, 0, 0], ["Y", "3a", 0, 0, 0.5001], ["Mg", "3a", 0, 0, 0.2222], ["Sn", "3a", 0, 0, 0.7188], ["O", "9b", 0.0628, 0.3497, 0.7886], ["O", "9b", 0.0645, 0.7068, 0.2894]], "relaxed_in": "r²SCAN", "starting_structure": "a calculated one from the Alexandria database"}, "ground_state": {"method": "r²SCAN", "program": "dft", "energy_above_hull_meV_per_atom": 67, "magnetic_order": "none"}, "run_times": {"this_property": ["r²SCAN DFPT Raman tensors and χ⁽²⁾ with their ground state (10 atoms, 3×3×3 k-mesh, 4×4×4 k-mesh for the density and further k-points of its own for the field's response): 17 s on 16 vCPUs (AMD EPYC)."]}}